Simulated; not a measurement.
{"formula": "Ti2AlSn", "space_group": "P4/mmm", "property": "magnetic ground state among collinear orders", "method": {"name": "r²SCAN", "program": "dft", "known_error": "On metals with no moment on V to Ni or in an f shell in our tests, it told rightly whether a magnet has a net moment or is an antiferromagnet in 4 of 7, gave moments to 7 of 18 that have no magnetic order, and made weak magnets' moments several times too large. Its competing phases and elements may have used any of our builds. Put on one zero, their energies agreed within 0.13 meV per atom in nine of ten, but about one magnetic run in fifty ended in another state."}, "notes": ["The moments are spins alone, and a site's is that within a sphere whose radius is about 0.4 of its atom's shortest bond.", "The values with spin–orbit coupling rest on a further run, with no atom moved and the spins started along c. All the others leave it out."], "caution": "Some of these results are doubtful; see the notes after them.", "structure": {"cell": {"a": 4.098, "c": 4.166}, "sites": [["Ti", "2e", 0, 0.5, 0.5], ["Al", "1a", 0, 0, 0], ["Sn", "1c", 0.5, 0.5, 0]], "relaxed_in": "r²SCAN", "starting_structure": "a calculated one from the Alexandria database"}, "values": {"magnetic_order": "antiferromagnetic", "kind_of_order_is_decided_in_this_method": false, "net_moment_μB_per_formula_unit": 0.0, "site_moments_μB": {"Ti": [0.43, -0.43]}, "with_spin_orbit": {"sizes_of_spin_moments_μB": {"Ti": 0.26}}, "without_it_on_the_same_k_points": {"sizes_of_spin_moments_μB": {"Ti": 0.26}}, "list_of_orders": [{"order": "the ground state's order (spins opposed in all of the Ti–Ti pairs at 2.89 Å)", "energy_meV_per_magnetic_atom": -0.7}, {"order": "no moments", "energy_meV_per_magnetic_atom": 0}]}, "ground_state": {"method": "r²SCAN", "program": "dft", "energy_above_hull_meV_per_atom": 75}, "notes_on_the_results": {"notes": ["By their coarse meshes of k-points, the list's energies can be several meV off.", "The magnetic order is undecided, since the lowest states are too close to rank with confidence. The values are for one of them. Spins are opposed in all of the Ti–Ti pairs at 2.90 Å and in none at 4.10 Å. Only some starts reach its moments, and DFT often gives such a metal moments that the real one lacks, so this one's may not be real.", "This is the lowest state found from nine collinear starts. The list's distances and energies, per Ti, are from rougher runs with fewer k-points, on the structure relaxed from parallel spins. With the two compared states relaxed and with the full k-points, this state lies 1.2 meV per Ti below the state without moments."]}}